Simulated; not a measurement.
{"formula": "UO3", "space_group": "Pm-3m", "property": "Bader charges", "method": {"name": "r²SCAN, with Bader's analysis of the density", "program": "our DFT code", "known_error": "In our tests on over 100 crystals, our DFT code's and VASP's mean charges of an element differed by 0.01 e in the median, and by about 0.3 e at most, in perchlorates, where our DFT code's match a calculation with all the electrons."}, "notes": ["A Bader charge is not an oxidation state: in a salt it's usually smaller, and in an alloy it also counts how the atoms share the space.", "Our own script averages the atoms' charges, and gives any maximum of the density on a bond between two like atoms of a non-metal or metalloid to those atoms.", "The values leave out spin–orbit coupling.", "The remaining notes are on the crystal's structure and ground state.", "A real form can lie above another if it is made at high pressure or temperature. DFT can also misrank two forms, as r²SCAN puts rutile above anatase, and hcp Co above bcc.", "Where empty 5f levels set the gap, that in r²SCAN can be far narrower than a hybrid functional's, and we haven't tested it against measurement.", "With spin–orbit coupling a gap in r²SCAN is usually too narrow, so it needn't be nearer the real one than the gap without."], "caution": "The crystal's structure or ground state is in some doubt; see the notes after the results.", "structure": {"cell": {"a": 4.14}, "sites": [["U", "1a", 0, 0, 0], ["O", "3d", 0.5, 0, 0]], "relaxed_in": "r²SCAN", "starting_structure": "a measured one from the Crystallography Open Database"}, "values": {"mean_charges_e": {"U": 3.09, "O": -1.03}, "mean_basin_volumes_Å3": {"U": 14.5, "O": 17.2}}, "ground_state": {"method": "r²SCAN", "program": "our DFT code", "energy_above_hull_meV_per_atom": 19, "magnetic_order": "none"}, "notes_on_the_results": {"notes": ["The basins leave out 7% of the cell, where the density is under 0.001 electrons per bohr³.", "The remaining notes are on the crystal's structure and ground state.", "The crystal lies 19 meV per atom above another structure of this formula, one from our own calculations in space group I4/mmm."]}, "run_times": {"this_property": ["Our DFT code, r²SCAN single point with Bader charges (4 atoms, 9×9×9 k-mesh): 4 s on 4 vCPUs (AMD EPYC)."]}}